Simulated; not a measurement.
{"formula": "BiAuBr6", "space_group": "P-1", "property": "relaxed structure and formation energy", "method": {"name": "r²SCAN+rVV10", "program": "dft"}, "notes": ["The values with spin–orbit coupling rest on a further run, with no atom moved. All the others leave it out. In our tests on four compounds of Pb, formation energies lay 0.12 eV per atom below measured enthalpies on average without the coupling, and 0.03 below with it.", "The hull is built from a list of measured and predicted phases of these elements, in the same method. Most of those were relaxed by a learned potential and then loosely by DFT, which in a few left the potential's cell as it was.", "In our tests the cohesive energies of 22 transition metals missed by 0.4 eV per atom on average, and a compound carries its elements' errors in proportion.", "Without spin–orbit coupling, which lowers free atoms of Tl, Pb, Bi and Po, the cohesive energy is too high.", "A label such as Bi1 counts that element's sites, in the structure's order.", "Our list of phases has no other structure of this formula, so none was compared.", "In our tests on compounds of Rh, Ir, Pd, Pt or Au with oxygen or a halogen, the gap in r²SCAN+rVV10 was typically 30 to 50% narrower than HSE06's, which may itself be too wide."], "structure": {"cell": {"a": 7.29, "b": 10.613, "c": 14.417, "alpha": 105.41, "beta": 94.13, "gamma": 110.01}, "sites": [["Bi", "2i", 0.0249, 0.6872, 0.1303], ["Bi", "2i", 0.406, 0.0768, 0.3797], ["Au", "1a", 0, 0, 0], ["Au", "1h", 0.5, 0.5, 0.5], ["Au", "2i", 0.3004, 0.6349, 0.766], ["Br", "2i", 0.0086, 0.9425, 0.2772], ["Br", "2i", 0.047, 0.4693, 0.2198], ["Br", "2i", 0.2168, 0.2857, 0.4893], ["Br", "2i", 0.242, 0.8965, 0.0309], ["Br", "2i", 0.2427, 0.9535, 0.5176], ["Br", "2i", 0.2471, 0.8441, 0.7507], ["Br", "2i", 0.263, 0.1987, 0.9736], ["Br", "2i", 0.2697, 0.5637, 0.0209], ["Br", "2i", 0.2776, 0.6266, 0.4953], ["Br", "2i", 0.3474, 0.4197, 0.7741], ["Br", "2i", 0.3528, 0.2584, 0.2471], ["Br", "2i", 0.4087, 0.8157, 0.2599]], "relaxed_in": "r²SCAN+rVV10", "before_relaxation": {"source": "a measured one from the Crystallography Open Database", "space_group": "P-1", "cell": {"a": 7.357, "b": 10.557, "c": 14.45, "alpha": 104.88, "beta": 94.25, "gamma": 110.18}, "sites": [["Bi", "2i", 0.0396, 0.6871, 0.13], ["Bi", "2i", 0.3864, 0.0741, 0.3809], ["Au", "1a", 0, 0, 0], ["Au", "1h", 0.5, 0.5, 0.5], ["Au", "2i", 0.2977, 0.6277, 0.7651], ["Br", "2i", 0.012, 0.9498, 0.2779], ["Br", "2i", 0.044, 0.4714, 0.2213], ["Br", "2i", 0.2193, 0.2883, 0.4892], ["Br", "2i", 0.2412, 0.9018, 0.0317], ["Br", "2i", 0.2428, 0.9531, 0.5164], ["Br", "2i", 0.2508, 0.8366, 0.7501], ["Br", "2i", 0.2552, 0.1956, 0.9704], ["Br", "2i", 0.2673, 0.5645, 0.0211], ["Br", "2i", 0.2835, 0.6251, 0.4931], ["Br", "2i", 0.341, 0.4148, 0.7768], ["Br", "2i", 0.362, 0.2704, 0.2472], ["Br", "2i", 0.4072, 0.8199, 0.2601]]}}, "values": {"formation_energy_eV_per_atom": -0.505, "energy_above_hull_meV_per_atom": 0, "cohesive_energy_eV_per_atom": 2.41, "band_gap_eV": 1.36, "gap_is_direct": false, "least_direct_gap_eV": 1.46, "density_g_per_cm3": 5.92, "volume_Å3_per_atom": 31.06, "magnetic_order": "none", "formation_energy_with_spin_orbit_eV_per_atom": -0.459, "band_gap_with_spin_orbit_eV": 1.3, "least_direct_gap_with_spin_orbit_eV": 1.41, "dimensions_of_bonding": 3, "is_polar": false, "nearest_neighbours_Å": {"Au–Br": 2.44, "Bi–Br": 2.78}, "neighbours": {"Bi1 and Bi2": "8 Br at 2.78 to 3.27 Å", "Au1, Au2 and Au3": "4 Br at 2.44 to 2.46 Å [AuBr₄ square]", "Br1, Br5, Br8 and Br12": "2 Bi at 2.78 to 3.02 Å (102 to 104° apart)", "Br2, Br3, Br4, Br6, Br7, Br9, Br10 and Br11": "1 Au at 2.44 to 2.46 Å and 1 Bi at 2.97 to 3.27 Å (Au–Br–Bi 95 to 102°)"}, "lowest_mixture_of_other_formulas": [{"formula": "AuBr3", "space_group": "P2_1/c", "share_of_atoms": 0.5, "formation_energy_eV_per_atom": -0.172, "structure_is_from": "the Materials Project"}, {"formula": "BiBr3", "space_group": "C2/m", "share_of_atoms": 0.5, "formation_energy_eV_per_atom": -0.814, "structure_is_from": "the Materials Project"}], "energy_above_that_mixture_meV_per_atom": -13}, "measured": ["Measured at an unlisted temperature: a = 7.357 Å, b = 10.557 Å, c = 14.450 Å, α = 104.88°, β = 94.25° and γ = 110.18° (Beck and Wagner, Zeitschrift für anorganische und allgemeine Chemie, 1997; COD 1510598). The relaxed volume is 0.8% smaller. In the measured cell, the relaxed fractional coordinates put every atom within 0.14 Å of its measured place.", "Measured: volume 31.30 Å³/atom (diffraction)."], "notes_on_the_results": {"notes": ["DFT reaches this structure both by itself and after a learned potential has taken the relaxation's first steps. No distortion of lower symmetry was looked for, except any that an order of spins or orbitals brings, so the crystal may be unstable against one.", "Through its 8 Br, each Bi shares edges with 2 Bi and 2 Au. Through its 4 Br, each Au shares edges with 2 Bi.", "The formation energy is relative to rhombohedral Bi, fcc Au and solid Br₂.", "The relaxed crystal is itself among the listed phases, one from the Materials Project, and the Materials Project or the COD lists a sample in its space group.", "No moments survive from a start with parallel spins.", "The band gap is indirect, from a point near k = (0.08, 0.03, −0.53) to the zone-boundary point k = (0.5, −0.5, 0.5). The least direct gap lies at a point near k = (0.47, −0.58, 0.11). Here k is in the reciprocal axes of the conventional cell."], "on_the_method": {"known_error": "On compounds with a large volume per atom in our tests, it missed measured formation enthalpies by 0.06 eV per atom and volumes by 1.7% on average. Its competing phases and elements may have used any of our builds. Put on one zero, their energies agreed within 0.13 meV per atom in nine of ten, but about one magnetic run in fifty ended in another state."}}, "run_times": {"relaxation_and_ground_state": ["The learned potential PET-MAD, first guess at the structure, which DFT may not use (32 atoms): 17 s on 4 vCPUs (AMD EPYC).", "r²SCAN+rVV10 single point, 3 runs (32 atoms): from 12 s (8 k-points) to 17 s (12 k-points, spin-polarised) on 16 vCPUs (AMD EPYC), summing to 45 s.", "r²SCAN+rVV10 relaxation, 4 runs (32 atoms): from 14 s (12 k-points, 2 steps) to 42 s (60 k-points, 2 steps) on 16 vCPUs (AMD EPYC), summing to 1.8 min.", "r²SCAN+rVV10 single point with band energies, 3 runs (32 atoms, 12 k-points): from 38 s (bands at 52 k-points) to 76 s (bands at 84 k-points) on 16 vCPUs (AMD EPYC), summing to 2.7 min.", "r²SCAN+rVV10+SOC single point with band energies (32 atoms, 8 k-points, bands at 15 k-points): 40 s on 16 vCPUs (AMD EPYC).", "Together these used 96 vCPU-minutes."]}}